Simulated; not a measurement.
{"formula": "NaNS2O4F2", "space_group": "P2_1/c", "property": "spin–orbit splittings at the band edges", "method": {"name": "r²SCAN with spin–orbit coupling", "program": "dft", "known_error": "In our tests on 11 semiconductors with no atom heavier than tellurium, r²SCAN's split-off energies were typically 5% under the measured ones (in Carrier and Wei, arXiv:cond-mat/0403409), while its gaps are usually too narrow, and its spin splittings have had only one test against measurement (Sakano et al., arXiv:1205.3005)."}, "notes": ["The bands, and so the gap, were made self-consistent with spin–orbit coupling, with no atom moved.", "The crystal has an inversion, which with time reversal keeps every level twofold, so no band's spins are split.", "The remaining notes are on the crystal's structure and ground state.", "The gap in r²SCAN is typically 20 to 30% too narrow, by our tests."], "values": {"r²SCAN_gap_without_the_coupling_eV": 6.52, "r²SCAN_gap_with_the_coupling_eV": 6.52, "valence_top_at": "Γ", "conduction_bottom_at": "Γ", "valence_spin_splitting_meV": 0, "valence_spin_splitting_coefficient_α_eV_Å": 0, "conduction_spin_splitting_meV": 0, "conduction_spin_splitting_coefficient_α_eV_Å": 0}, "structure": {"cell": {"a": 7.424, "b": 9.132, "c": 8.859, "beta": 106.33}, "sites": [["Na", "4e", 0.2552, 0.013, 0.4364], ["N", "4e", 0.3204, 0.6993, 0.1421], ["S", "4e", 0.122, 0.725, 0.6103], ["S", "4e", 0.4893, 0.2247, 0.7688], ["O", "4e", -0.0151, 0.6656, 0.0451], ["O", "4e", 0.0951, 0.6319, 0.7314], ["O", "4e", 0.3408, 0.1727, 0.2541], ["O", "4e", 0.4933, 0.14, 0.6329], ["F", "4e", 0.1177, 0.6188, 0.4696], ["F", "4e", 0.4605, 0.1062, 0.8891]], "relaxed_in": "r²SCAN", "starting_structure": "a measured one from the Crystallography Open Database"}, "ground_state": {"method": "r²SCAN", "program": "dft", "energy_above_hull_meV_per_atom": 109, "magnetic_order": "none"}, "notes_on_the_results": {"notes": ["Without the coupling, neither edge is a threefold level that lies clear of the other bands, so no split-off energy is given."]}, "run_times": {"this_property": ["r²SCAN+SOC single point with band energies (40 atoms, 20 k-points, with a search for the band edges over many further k-points): 38 s on 16 vCPUs (AMD EPYC)."]}}